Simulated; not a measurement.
{"formula": "C17H13NO3", "space_group": "P-1", "property": "spin–orbit splittings at the band edges", "method": {"name": "r²SCAN with spin–orbit coupling", "program": "dft", "known_error": "In our tests on 11 semiconductors with no atom heavier than tellurium, r²SCAN's split-off energies were typically 5% under the measured ones (in Carrier and Wei, arXiv:cond-mat/0403409), while its gaps are usually too narrow, and its spin splittings have had only one test against measurement (Sakano et al., arXiv:1205.3005)."}, "notes": ["The bands, and so the gap, were made self-consistent with spin–orbit coupling, with no atom moved.", "The crystal has an inversion, which with time reversal keeps every level twofold, so no band's spins are split.", "Coordinates of k are in the reciprocal axes of the conventional cell."], "caution": "The crystal's structure or ground state is in some doubt; see the notes after the results.", "structure": {"cell": {"a": 8.723, "b": 9.294, "c": 9.726, "alpha": 63.16, "beta": 66.57, "gamma": 72.13}, "sites": [["C", "2i", 0.0046, 0.2694, 0.1647], ["C", "2i", 0.0291, 0.6445, 0.2882], ["C", "2i", 0.0201, 0.1539, 0.1052], ["C", "2i", 0.0657, 0.2607, 0.6245], ["C", "2i", 0.1207, 0.4738, 0.1722], ["C", "2i", 0.1408, 0.3506, 0.1121], ["C", "2i", 0.1709, 0.1185, 0.9931], ["C", "2i", 0.2042, 0.6659, 0.1877], ["C", "2i", 0.2348, 0.2655, 0.5169], ["C", "2i", 0.2676, 0.9345, 0.3947], ["C", "2i", 0.293, 0.3129, 1.0017], ["C", "2i", 0.304, 0.154, 0.4361], ["C", "2i", 0.3071, 0.1973, 0.9423], ["C", "2i", 0.3327, 0.3811, 0.48], ["C", "2i", 0.4617, 0.1655, 0.3183], ["C", "2i", 0.4475, 0.7162, 0.7173], ["C", "2i", 0.4901, 0.39, 0.3646], ["H", "2i", 0.0006, 0.1707, 0.6381], ["H", "2i", 0.085, 0.9101, 0.852], ["H", "2i", 0.1112, 0.7012, 0.7482], ["H", "2i", 0.174, 0.8533, 0.4523], ["H", "2i", 0.1831, 0.0271, 0.9479], ["H", "2i", 0.279, 0.4655, 0.5416], ["H", "2i", 0.2763, 1.0015, 0.2671], ["H", "2i", 0.3278, 0.7054, 0.8126], ["H", "2i", 0.3898, 0.8628, 0.4079], ["H", "2i", 0.4002, 0.372, 0.9642], ["H", "2i", 0.4262, 0.1679, 0.8582], ["H", "2i", 0.4375, 0.5182, 0.6649], ["H", "2i", 0.4875, 0.9147, 0.7479], ["O", "2i", 0.2077, 0.0429, 0.479], ["O", "2i", 0.2567, 0.5524, 0.1146], ["O", "2i", 0.2967, 0.7544, 0.1615], ["N", "2i", 0.0127, 0.4785, 0.7273]], "relaxed_in": "r²SCAN+rVV10", "starting_structure": "a measured one from the Crystallography Open Database"}, "values": {"r²SCAN_gap_without_the_coupling_eV": 1.89, "r²SCAN_gap_with_the_coupling_eV": 1.89, "valence_top_at": "near k = (0.5, −0.08, 0.25)", "conduction_bottom_at": "zone-boundary point k = (0, 0.5, 0)", "valence_spin_splitting_meV": 0, "valence_spin_splitting_coefficient_α_eV_Å": 0, "conduction_spin_splitting_meV": 0, "conduction_spin_splitting_coefficient_α_eV_Å": 0}, "ground_state": {"method": "r²SCAN+rVV10", "program": "dft", "energy_above_hull_meV_per_atom": 229, "magnetic_order": "none"}, "notes_on_the_results": {"notes": ["Without the coupling, neither edge is a threefold level that lies clear of the other bands, so no split-off energy is given.", "The remaining notes are on the crystal's structure and ground state.", "Its volume ends 8% smaller than in the measured structure from which it began. The calculation leaves out thermal and zero-point expansion.", "In our tests on crystals of molecules, so narrow a gap in r²SCAN+rVV10 was typically 25 to 40% narrower than HSE06's, which may itself be too narrow."]}, "run_times": {"this_property": ["r²SCAN single point, 2 runs (68 atoms): 23 s (3×3×3 k-mesh) and 24 s (64 k-points) on 16 vCPUs (Intel Xeon).", "r²SCAN single point with band energies, 3 runs (68 atoms, 3×3×3 k-mesh): from 10 s (bands at 15 k-points) to 32 s (bands at 97 k-points) on 16 vCPUs, summing to 57 s.", "r²SCAN+SOC single point with band energies (68 atoms, 3×3×3 k-mesh, with a search for the band edges over many further k-points): 22 s on 16 vCPUs (AMD EPYC).", "Together these used 34 vCPU-minutes."]}}